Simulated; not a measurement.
{"formula": "C16H20MnN6O8", "space_group": "P-1", "property": "electric field gradients and quadrupole couplings", "method": {"name": "r²SCAN+rVV10", "program": "dft", "known_error": "In our tests on 74 crystals, none a known magnet or with a U, 83 quadrupole couplings lay typically 10% from the measured ones, but small ones can be far off, and in four salts with nearly degenerate d orbitals Fe's Mössbauer splittings were mostly 1.6 to 3 times too large."}, "notes": ["The gradients are for atoms at rest. Vzz is the tensor's principal value of largest size. A coupling is the size of eQVzz/h, for the isotope's tabulated quadrupole moment Q (Stone, IAEA, INDC(NDS)-0833, 2021). A site's number counts its element's sites in the structure's order.", "The gradients are those of the magnetic state, whose order, uneven filling of the orbitals or slight distortion can give a site a gradient or an asymmetry that the structure's symmetry forbids. Where it makes a site's atoms differ, the largest is given. An NQR line leaves out the hyperfine field of that order, which would split it.", "Our tests had no ²H, and no ¹⁴N in a molecule. Where water or a CH₃, NH₃ or NH₄ group turns, a measured coupling is an average, and can be far smaller.", "The remaining notes are on the crystal's structure and ground state.", "Without a U, the gap in r²SCAN+rVV10 of a compound with moments on an open d shell can be several times too narrow.", "r²SCAN+rVV10 can choose the wrong magnetic order, or give one to a crystal that really has none."], "caution": "Some of these results are doubtful; see the notes after them.", "values": {"sites": {"Mn": {"Vzz_1e21_V_per_m2": -4.76, "asymmetry": 0.18, "Vzz_axis": "at 27° to its shortest bond (to O)", "isotope": "55Mn", "quadrupole_coupling_size_MHz": 38.0, "highest_NQR_line_MHz": 11.3}, "C1": {"Vzz_1e21_V_per_m2": 4.08, "asymmetry": 0.14}, "C2": {"Vzz_1e21_V_per_m2": 3.17, "asymmetry": 0.18}, "C3": {"Vzz_1e21_V_per_m2": 3.78, "asymmetry": 0.6}, "C4": {"Vzz_1e21_V_per_m2": 2.59, "asymmetry": 0.79}, "C5": {"Vzz_1e21_V_per_m2": 2.16, "asymmetry": 0.35}, "C6": {"Vzz_1e21_V_per_m2": 1.98, "asymmetry": 0.62}, "C7": {"Vzz_1e21_V_per_m2": -0.97, "asymmetry": 0.99}, "C8": {"Vzz_1e21_V_per_m2": 2.42, "asymmetry": 0.78}, "O1": {"Vzz_1e21_V_per_m2": -13.4, "asymmetry": 0.85, "isotope": "17O", "quadrupole_coupling_size_MHz": 8.27, "highest_NQR_line_MHz": 2.24}, "O2": {"Vzz_1e21_V_per_m2": -11.5, "asymmetry": 0.81, "isotope": "17O", "quadrupole_coupling_size_MHz": 7.11, "highest_NQR_line_MHz": 1.94}, "O3": {"Vzz_1e21_V_per_m2": 12.8, "asymmetry": 0.62, "isotope": "17O", "quadrupole_coupling_size_MHz": 7.93, "highest_NQR_line_MHz": 2.23}, "O4": {"Vzz_1e21_V_per_m2": 12.2, "asymmetry": 0.87, "isotope": "17O", "quadrupole_coupling_size_MHz": 7.55, "highest_NQR_line_MHz": 2.04}, "N1": {"Vzz_1e21_V_per_m2": -7.18, "asymmetry": 0.06, "isotope": "14N", "quadrupole_coupling_size_MHz": 3.55, "highest_NQR_line_MHz": 2.71}, "N2": {"Vzz_1e21_V_per_m2": 8.94, "asymmetry": 0.96, "isotope": "14N", "quadrupole_coupling_size_MHz": 4.42, "highest_NQR_line_MHz": 4.38}, "N3": {"Vzz_1e21_V_per_m2": 6.23, "asymmetry": 0.91, "isotope": "14N", "quadrupole_coupling_size_MHz": 3.08, "highest_NQR_line_MHz": 3.01}, "H1": {"Vzz_1e21_V_per_m2": 2.79, "asymmetry": 0.02, "isotope": "2H", "quadrupole_coupling_size_MHz": 0.193, "highest_NQR_line_MHz": 0.145}, "H2": {"Vzz_1e21_V_per_m2": 3.82, "asymmetry": 0.11, "isotope": "2H", "quadrupole_coupling_size_MHz": 0.264, "highest_NQR_line_MHz": 0.206}, "H3": {"Vzz_1e21_V_per_m2": 3.35, "asymmetry": 0.14, "isotope": "2H", "quadrupole_coupling_size_MHz": 0.231, "highest_NQR_line_MHz": 0.182}, "H4": {"Vzz_1e21_V_per_m2": 2.79, "asymmetry": 0.05, "isotope": "2H", "quadrupole_coupling_size_MHz": 0.193, "highest_NQR_line_MHz": 0.147}, "H5": {"Vzz_1e21_V_per_m2": 3.2, "asymmetry": 0.13, "isotope": "2H", "quadrupole_coupling_size_MHz": 0.221, "highest_NQR_line_MHz": 0.173}, "H6": {"Vzz_1e21_V_per_m2": 2.78, "asymmetry": 0.03, "isotope": "2H", "quadrupole_coupling_size_MHz": 0.192, "highest_NQR_line_MHz": 0.145}, "H7": {"Vzz_1e21_V_per_m2": 2.77, "asymmetry": 0.06, "isotope": "2H", "quadrupole_coupling_size_MHz": 0.192, "highest_NQR_line_MHz": 0.146}, "H8": {"Vzz_1e21_V_per_m2": 2.91, "asymmetry": 0.15, "isotope": "2H", "quadrupole_coupling_size_MHz": 0.201, "highest_NQR_line_MHz": 0.158}, "H9": {"Vzz_1e21_V_per_m2": 2.49, "asymmetry": 0.22, "isotope": "2H", "quadrupole_coupling_size_MHz": 0.172, "highest_NQR_line_MHz": 0.139}, "H10": {"Vzz_1e21_V_per_m2": 2.7, "asymmetry": 0.04, "isotope": "2H", "quadrupole_coupling_size_MHz": 0.186, "highest_NQR_line_MHz": 0.142}}}, "structure": {"cell": {"a": 7.42, "b": 7.49, "c": 8.773, "alpha": 84.75, "beta": 72.37, "gamma": 69.05}, "sites": [["Mn", "1a", 0, 0, 0], ["C", "2i", 0.0583, 0.2444, 0.4384], ["C", "2i", 0.109, 0.6522, 0.4438], ["C", "2i", 0.1371, 0.7105, 0.2842], ["C", "2i", 0.1518, 0.0234, 0.6408], ["C", "2i", 0.1932, 0.0773, 0.481], ["C", "2i", 0.2801, 0.8415, 0.6867], ["C", "2i", 0.3109, 0.5935, 0.155], ["C", "2i", 0.3698, 0.954, 0.3663], ["O", "2i", 0.1774, 0.4522, 0.7981], ["O", "2i", 0.2245, 0.1343, 0.0013], ["O", "2i", 0.2313, 0.7881, 0.8331], ["O", "2i", 0.4224, 0.9915, 0.2197], ["N", "2i", 0.0085, 0.871, 0.2435], ["N", "2i", 0.4393, 0.7311, 0.5794], ["N", "2i", 0.477, 0.7929, 0.4257], ["H", "2i", 0.0836, 0.291, 0.3154], ["H", "2i", 0.1687, 0.3756, 0.8939], ["H", "2i", 0.2009, 0.5657, 0.823], ["H", "2i", 0.2217, 0.5252, 0.471], ["H", "2i", 0.2746, 0.0989, 0.0959], ["H", "2i", 0.2583, 0.5124, 0.0911], ["H", "2i", 0.3747, 0.6842, 0.0675], ["H", "2i", 0.3505, 0.0882, 0.9115], ["H", "2i", 0.3983, 0.3018, 0.6535], ["H", "2i", 0.426, 0.4915, 0.2035]], "relaxed_in": "r²SCAN+rVV10", "starting_structure": "a measured one from the Crystallography Open Database"}, "ground_state": {"method": "r²SCAN+rVV10", "program": "dft", "energy_above_hull_meV_per_atom": 173, "magnetic_order": "ferromagnetic", "kind_of_order_is_decided_in_this_method": false}, "notes_on_the_results": {"notes": ["By Löwdin's projections, Mn's d orbitals hold 5.22 electrons, and dxy + dx²−y² − (dxz + dyz)/2 − dz² is −0.03, with z along the axis of Vzz. These counts move charge from anions to cations, so they compare only between sites with like neighbours, and to about 0.03 electron. A positive imbalance makes Vzz more positive, but uneven p orbitals, which aren't counted, often outweigh it.", "Where the asymmetry is near 1, Vzz's sign and axis say little.", "The remaining notes are on the crystal's structure and ground state.", "Its volume ends 7% smaller than in the measured structure from which it began. The calculation leaves out thermal and zero-point expansion.", "The magnetic order is undecided, since the lowest states are too close to rank with confidence. The spins lie 7.4 Å or more apart and hardly couple, so they would be paramagnetic at all but the lowest temperatures."]}, "run_times": {"this_property": ["r²SCAN+rVV10 single point with electric field gradients (51 atoms, 96 k-points, spin-polarised): 77 s on 16 vCPUs (AMD EPYC).", "r²SCAN+rVV10 single point (51 atoms, 96 k-points, spin-polarised): 1.7 min on 16 vCPUs (AMD EPYC).", "Together these used 48 vCPU-minutes."]}}